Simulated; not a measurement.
{"formula": "La2TeO5", "space_group": "P2_1/c", "property": "orbital make-up of the electronic states", "method": {"name": "r²SCAN, with Löwdin's projections of the states", "program": "our DFT code", "known_error": "In our tests on 61 crystals, our DFT code and VASP agreed within 0.05 eV on a centre and 1 point on a share nine times in ten, but another choice of orbitals often changes a share by 10 to 60% of itself, and typically moves a centre by 0.1 eV, or by 0.3 for an early metal's d and 0.7 for a metal's p."}, "notes": ["Our DFT code projects the states on free atoms' orbitals, made orthogonal by Löwdin's method, and our own script averages over energy, so counts and shares are approximate.", "A shell's centre is the mean energy of the middle 80% of its filled states, over all its element's atoms, and its marks are the means around their 10% and 90% points. Its count includes its share of the bonds, so a formally empty shell has one too.", "What a shell has below the lowest energy that is counted, as in the 2s bands of N, O and F, is left out, so its count can be short.", "Energies are from the valence-band top, and states are counted down to −12 eV, or −17 for Te 5s. A shell may have gaps between its marks, so its centre is a mean and needn't be a level. Weight in a distant band can pull a mark far out, and the centre too.", "The shares of the highest filled and the lowest empty state are means over any states that are degenerate with them. Those within 0.3 eV can differ, since a flatter band nearby can outweigh that state.", "The rest of the states lies in shells that aren't named, such as most elements' outer s, or in no orbital, as between the atoms. Most metals' empty p shells aren't projected on, so their neighbours' counts and shares take in part of that weight.", "The d shell of La is wide enough to take in part of the neighbours' states, so its weight in the filled states can be too high.", "The f shell of La is empty in the free atom, so its count is mixed in from other states, and its weight in the filled states depends much on the projection.", "r²SCAN puts the empty f levels of La too low, so their share of the lowest empty states can be too high.", "These states are calculated without spin–orbit coupling, which would split Te 5p.", "The remaining notes are on the crystal's structure and ground state.", "The gap in r²SCAN is typically 20 to 30% too narrow, by our tests."], "values": {"filled_shells": {"La 5d": {"electrons_per_atom": 1.1, "centre_eV": -2.87, "lower_mark_eV": -5.3, "upper_mark_eV": -1.4}, "La 4f": {"electrons_per_atom": 0.2, "centre_eV": -1.96, "lower_mark_eV": -4.1, "upper_mark_eV": -0.8}, "Te 5s": {"electrons_per_atom": 1.4, "centre_eV": -8.41, "lower_mark_eV": -10.8, "upper_mark_eV": -0.3}, "Te 5p": {"electrons_per_atom": 1.9, "centre_eV": -4.79, "lower_mark_eV": -5.7, "upper_mark_eV": -1.2}, "O 2p": {"electrons_per_atom": 4.8, "centre_eV": -2.58, "lower_mark_eV": -5.2, "upper_mark_eV": -1.1}}, "shares_within_0.3_eV_of_the_valence_band_top_percent": {"O 2p": 68, "Te 5s": 13, "Te 5p": 10, "La 5d": 3, "La 4f": 2, "the rest": 5}, "shares_within_0.3_eV_of_the_conduction_band_bottom_percent": {"Te 5p": 28, "La 5d": 26, "O 2p": 19, "La 4f": 15, "Te 5s": 1, "the rest": 11}, "shares_of_the_highest_filled_state_percent": {"O 2p": 69, "Te 5s": 13, "Te 5p": 9, "La 5d": 3, "La 4f": 2, "the rest": 4}, "shares_of_the_lowest_empty_state_percent": {"Te 5p": 42, "O 2p": 15, "La 4f": 14, "La 5d": 14, "the rest": 14}}, "structure": {"cell": {"a": 10.164, "b": 7.423, "c": 6.91, "beta": 100.26}, "sites": [["La", "4e", 0.0341, 0.1219, 0.2485], ["La", "4e", 0.3708, 0.13, 0.0776], ["Te", "4e", 0.2847, 0.6014, 0.0945], ["O", "4e", 0.0852, 0.6493, 0.9361], ["O", "4e", 0.1318, 0.1074, 0.9546], ["O", "4e", 0.2859, 0.0758, 0.3874], ["O", "4e", 0.3864, 0.7249, 0.4927], ["O", "4e", 0.4225, 0.0644, 0.7485]], "relaxed_in": "r²SCAN", "starting_structure": "a calculated one from the Alexandria database"}, "ground_state": {"method": "r²SCAN", "program": "our DFT code", "energy_above_hull_meV_per_atom": 92, "magnetic_order": "none"}, "run_times": {"this_property": ["Our DFT code, r²SCAN single point with density of states (32 atoms, 48 k-points, 384-point k-mesh for the density of states): 1.9 min on 16 vCPUs (AMD EPYC)."]}}